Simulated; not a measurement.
{"formula": "Rb5SiAs3", "space_group": "Pnma", "property": "spin–orbit splittings at the band edges", "method": {"name": "r²SCAN with spin–orbit coupling", "program": "dft", "known_error": "In our tests on 11 semiconductors with no atom heavier than tellurium, r²SCAN's split-off energies were typically 5% under the measured ones (in Carrier and Wei, arXiv:cond-mat/0403409), while its gaps are usually too narrow, and its spin splittings have had only one test against measurement (Sakano et al., arXiv:1205.3005)."}, "notes": ["The bands, and so the gap, were made self-consistent with spin–orbit coupling, with no atom moved.", "The crystal has an inversion, which with time reversal keeps every level twofold, so no band's spins are split.", "Coordinates of k are in the reciprocal axes of the conventional cell."], "caution": "The crystal's structure or ground state is in some doubt; see the notes after the results.", "structure": {"cell": {"a": 14.053, "b": 5.629, "c": 15.383}, "sites": [["Rb", "4c", 0.057, 0.25, 0.1529], ["Rb", "4c", 0.068, 0.25, 0.446], ["Rb", "4c", 0.1171, 0.25, 0.6827], ["Rb", "4c", 0.2834, 0.25, 0.2885], ["Rb", "4c", 0.3544, 0.25, 0.5449], ["Si", "4c", 0.2606, 0.25, 0.9254], ["As", "4c", 0.0993, 0.25, 0.9063], ["As", "4c", 0.3136, 0.25, 0.0659], ["As", "4c", 0.365, 0.25, 0.8097]], "relaxed_in": "r²SCAN+rVV10", "starting_structure": "a measured one from the Crystallography Open Database"}, "values": {"r²SCAN_gap_without_the_coupling_eV": 0.86, "r²SCAN_gap_with_the_coupling_eV": 0.85, "valence_top_at": "near k = (0.33, 0, 0)", "conduction_bottom_at": "near k = (0, 0.48, 0)", "valence_spin_splitting_meV": 0, "valence_spin_splitting_coefficient_α_eV_Å": 0, "conduction_spin_splitting_meV": 0, "conduction_spin_splitting_coefficient_α_eV_Å": 0}, "ground_state": {"method": "r²SCAN+rVV10", "program": "dft", "energy_above_hull_meV_per_atom": 0, "magnetic_order": "none"}, "notes_on_the_results": {"notes": ["Without the coupling, neither edge is a threefold level that lies clear of the other bands, so no split-off energy is given.", "The remaining notes are on the crystal's structure and ground state.", "At its size, the gap in r²SCAN+rVV10 is typically 20 to 40% too narrow, by our tests, and can be under half the real one."]}, "run_times": {"this_property": ["r²SCAN single point (36 atoms, 8 k-points): 31 s on 4 vCPUs (AMD EPYC).", "r²SCAN single point (36 atoms, 32 k-points): 18 s on 16 vCPUs (AMD EPYC).", "r²SCAN single point with band energies, 2 runs (36 atoms, 20 k-points): 27 s (bands at 24 k-points) and 44 s (bands at 46 k-points) on 16 vCPUs (AMD EPYC).", "r²SCAN+SOC single point with band energies (36 atoms, 12 k-points, with a search for the band edges over many further k-points): 97 s on 16 vCPUs (AMD EPYC).", "Together these used 52 vCPU-minutes."]}}